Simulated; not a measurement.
{"formula": "CuCd2InS4", "space_group": "I-42m", "property": "Seebeck coefficient against doping and temperature", "of": {"carriers": "holes"}, "method": {"name": "Boltzmann equation at a constant relaxation time, on HSE06's bands with spin–orbit coupling, as our own script fitted them to its levels and r²SCAN's", "program": "The DFT code and BoltzTraP2 26.3.1", "known_error": "In our tests on 16 doped crystals with gaps under 1 eV in r²SCAN, it missed 66 measured coefficients by 20 μV/K in the median, and nine in ten by under 70."}, "notes": ["BoltzTraP2 interpolated the bands from 145 k-points that symmetry leaves distinct, and misses further points near the edges by about 2 meV.", "Each mass is that of one parabolic band with as many holes and the same conductivity or Seebeck coefficient.", "The values without an axis are for grains of all orientations side by side.", "While one sign of carrier conducts, the coefficient depends on how the relaxation time changes with energy, and not on its length. The second set of values has scattering in proportion to the density of states, which in doped crystals missed measurements by more, nearly always falling short, and sometimes had the wrong sign.", "Doping only moves the Fermi level in the static crystal's bands, which is crude at 10²¹ per cm³. Phonon drag and polarons are left out, and whether the crystal can be so doped or so heated isn't calculated.", "The remaining notes are on the crystal's structure and ground state.", "r²SCAN puts Cu's and Ag's filled d levels too high, so such a compound's gap is typically 0.6 to 1.1 eV too narrow, and can close."], "caution": "Some of these results are doubtful; see the notes after them.", "structure": {"cell": {"a": 5.68, "c": 11.516}, "sites": [["Cu", "2a", 0, 0, 0], ["Cd", "4d", 0, 0.5, 0.25], ["In", "2b", 0, 0, 0.5], ["S", "8i", 0.2372, 0.2372, 0.1152]], "relaxed_in": "r²SCAN", "starting_structure": "a calculated one, made by putting other elements into a structure from the Materials Project or the Crystallography Open Database and relaxing it with the learned potential PET-OMat"}, "values": {"net_doping_per_cm3": [1e+18, 1e+19, 1e+20, 1e+21], "seebeck_coefficient_microvolt_per_K": {"300 K": [618, 421, 230, 75], "600 K": [707, 509, 313, 134], "900 K": [756, 558, 361, 172]}, "seebeck_coefficient_with_scattering_by_density_of_states_microvolt_per_K": {"300 K": [526, 333, 169, 41], "600 K": [642, 444, 252, 84], "900 K": [675, 497, 301, 118]}, "seebeck_coefficient_by_axis_microvolt_per_K": {"a": {"300 K": [622, 424, 232, 74], "600 K": [708, 510, 313, 133], "900 K": [756, 558, 361, 172]}, "c": {"300 K": [610, 413, 225, 76], "600 K": [706, 507, 312, 135], "900 K": [757, 559, 362, 174]}}, "conductivity_over_relaxation_time_1e18_per_ohm_m_s": {"300 K": [0.026, 0.26, 2.7, 26], "600 K": [0.026, 0.26, 2.5, 24], "900 K": [0.023, 0.23, 2.3, 21]}, "conductivity_over_relaxation_time_by_axis_1e18_per_ohm_m_s": {"a": {"300 K": [0.026, 0.26, 2.7, 26], "600 K": [0.026, 0.26, 2.6, 24], "900 K": [0.024, 0.23, 2.3, 22]}, "c": {"300 K": [0.027, 0.26, 2.6, 24], "600 K": [0.025, 0.25, 2.5, 23], "900 K": [0.022, 0.22, 2.2, 21]}}, "undoped_seebeck_coefficient_microvolt_per_K": {"900 K": -570}, "undoped_seebeck_coefficient_with_scattering_by_density_of_states_microvolt_per_K": {"900 K": -791}, "undoped_seebeck_coefficient_by_axis_microvolt_per_K": {"a": {"900 K": -569}, "c": {"900 K": -572}}, "undoped_conductivity_over_relaxation_time_1e18_per_ohm_m_s": {"900 K": 0.00089}, "undoped_conductivity_over_relaxation_time_by_axis_1e18_per_ohm_m_s": {"a": {"900 K": 0.00091}, "c": {"900 K": 0.00087}}, "undoped_carriers_of_each_sign_per_cm3": {"900 K": 5400000000000000.0}, "fermi_level_below_the_valence_band_top_eV": {"300 K": [-0.11, -0.05, 0.02, 0.15], "600 K": [-0.28, -0.16, -0.04, 0.13], "900 K": [-0.48, -0.3, -0.12, 0.09]}, "conductivity_mass_in_electron_masses": {"300 K": [1.1, 1.1, 1.1, 1.1], "600 K": [1.1, 1.1, 1.1, 1.2], "900 K": [1.2, 1.2, 1.2, 1.3]}, "seebeck_mass_in_electron_masses": {"300 K": [2.6, 2.6, 2.7, 2.6], "600 K": [2.6, 2.6, 2.6, 2.6], "900 K": [2.6, 2.6, 2.6, 2.5]}, "highest_power_factor_over_relaxation_time_1e10_W_per_m_K2_s": {"300 K": 17, "600 K": 43, "900 K": 63}, "doping_at_that_power_factor_per_cm3": {"300 K": 3e+20, "600 K": 8e+20, "900 K": 1e+21}, "seebeck_coefficient_at_that_power_factor_microvolt_per_K": {"300 K": 142, "600 K": 149, "900 K": 172}, "gap_of_these_bands_eV": 1.47}, "ground_state": {"method": "r²SCAN", "program": "dft", "energy_above_hull_meV_per_atom": 11, "magnetic_order": "none"}, "notes_on_the_results": {"notes": ["The bands are r²SCAN's, corrected by a fit to HSE06's own levels at 53 k-points. Near the edges the fit misses a point that is left out of it by about 5 meV, on average.", "The bands have a gap of 1.47 eV, against a gap of 0.59 eV in r²SCAN with spin–orbit coupling.", "Within 0.3 eV of their top, the valence bands have maxima at Γ (one valley) and at Γ (one valley, shared by 2 bands, 0.03 eV lower).", "At 900 K and light doping, the undoped crystal's own electrons and holes shrink the second set's values, which then hang on the gap.", "The undoped values hang on the gap, and the coefficient above all on the assumption that electrons and holes have the same relaxation time. At 900 K they hold only for a perfect crystal, since a real one's defects can outnumber so few carriers. At 900 K the coefficient can be tens of μV/K off, since the sums count no state over 18 kT from the Fermi level. At 300 and 600 K the gap is too wide for the sums to give them.", "The highest power factor is sought among the dopings of 10¹⁷ to 10²¹ per cm³ that give the coefficient the carriers' own sign, and leave the Fermi level within 0.5 eV of the gap. At 900 K it is still rising at one of those limits."]}, "run_times": {"this_property": ["r²SCAN+SOC single point with band energies, 5 runs (8 atoms, 5×5×5 k-mesh): from 14 s (bands at 20 k-points) to 32 s (bands at 64 k-points) on 16 vCPUs, summing to 1.8 min.", "r²SCAN+SOC single point with band energies, 3 runs (8 atoms, 5×5×5 k-mesh): from 20 s to 25 s (both of those: bands at 4 k-points) on 4 vCPUs (AMD EPYC), summing to 67 s.", "Gaussian-process model of a hybrid's correction to the bands, 3 runs: 2 s each on 4 vCPUs (AMD EPYC), summing to 6 s.", "HSE06+SOC single point with band energies, 2 runs (8 atoms, 16 k-points, light settings): 3.1 min (bands at 28 k-points) and 3.2 min (bands at 20 k-points) on 16 vCPUs (AMD EPYC).", "BoltzTraP2, band interpolation and Boltzmann transport (8 atoms, 10 bands, 145 irreducible k-points): 7 s on 4 vCPUs (AMD EPYC).", "BoltzTraP2, band interpolation and search for valleys (8 atoms, 10 bands, 145 irreducible k-points): 8 s on 4 vCPUs (AMD EPYC).", "Together these used 2.3 vCPU-hours."]}}